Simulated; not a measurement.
{"formula": "Cu2CdGeTeSe3", "space_group": "I-42m", "property": "random alloy", "of": {"alloy": "Cu2CdGe(Te1-xSex)4", "x": 0.75}, "method": {"name": "r²SCAN+rVV10 on a special quasirandom cell of 80 atoms, at 0 K and without the entropy of mixing; the gap is HSE06's without spin–orbit coupling, self-consistent on one k-point, plus what a dense mesh adds in the end members, and with degenerate band edges averaged", "program": "The DFT code, and icet 4.0 for the arrangement", "known_error": "In our tests on 80 compounds of Cu or Ag, HSE06 missed the measured gap by 0.35 eV on average, and was usually too narrow; in 15 alloys, mostly of tetrahedral semiconductors, its bowing was 0.2 eV off on average."}, "notes": ["The distances are means over each shared site's 4 nearest atoms.", "The formation energy is relative to fcc Cu, hcp Cd, diamond Ge, trigonal Se and trigonal Te.", "Coordinates of k are in the reciprocal axes of the conventional cell."], "values": {"band_gap_eV": 0.8, "band_gap_with_spin_orbit_eV": 0.72, "gap_type": "direct", "valence_top_at": "Γ", "conduction_bottom_at": "Γ", "gaps_to_the_conduction_edge_at_other_points_eV": {"zone-boundary point k = (0.5, 0.5, 0)": 1.12}, "bowing_at_this_x_eV": 0.23, "end_members_gaps_in_this_structure_eV": {"Cu2CdGeTe4": 0.68, "Cu2CdGeSe4": 0.88}, "mixing_energy_meV_per_atom": 10.7, "interaction_parameter_eV_per_shared_site": 0.115, "formation_energy_eV_per_atom": -0.34, "density_g_per_cm3": 5.84, "volume_Å3_per_atom": 24.04, "volume_above_vegards_law_percent": 0.0, "mean_nearest_neighbour_distances_Å": {"Cu–Te": 2.54, "Cu–Se": 2.41, "Cd–Te": 2.8, "Cd–Se": 2.66, "Ge–Te": 2.59, "Ge–Se": 2.41}}, "structure": {"cell": {"a": 5.849, "c": 11.242}, "sites": [["Cu", "4d", 0, 0.5, 0.25], ["Cd", "2a", 0, 0, 0], ["Ge", "2b", 0, 0, 0.5], [{"Te": 0.25, "Se": 0.75}, "8i", 0.2323, 0.2323, 0.3638]], "relaxed_in": "r²SCAN+rVV10", "starting_structure": "one between the relaxed Cu2CdGeTe4 and Cu2CdGeSe4, both begun in the structure of Cu2CdGeTe4, which is a calculated one from the Materials Project"}, "ground_state": {"method": "r²SCAN+rVV10", "program": "dft", "energy_above_hull_meV_per_atom": 18}, "notes_on_the_results": {"notes": ["The gap with spin–orbit coupling is HSE06's, less the 0.08 eV that the coupling takes from r²SCAN+rVV10's gap in this cell.", "The bowing is of the gap at Γ, which is 0.74 eV in Cu2CdGeTe4 and 0.88 in Cu2CdGeSe4.", "Among measured and predicted phases the hull is of Cu5Ge2Se7 (C2), CdSe (P6_3mc), Cu3GeTe4 (I-42m) and GeTe (R-3m), and lies 7 meV per atom below the end members in this structure, from which the mixing energy is taken.", "The structure is the supercell's average, in Cu2CdGeTe4's symmetry, and the atoms lie up to 0.22 Å from its sites. A learned potential took the relaxation's first steps, and DFT finished it."]}, "run_times": {"this_property": ["r²SCAN+rVV10 single point, 6 runs (8 atoms): from 6 s (36 k-points, spin-polarised) to 19 s (200 k-points) on 4 vCPUs, summing to 72 s.", "r²SCAN+rVV10 relaxation (8 atoms, 75 k-points, 5 steps): 19 s on 4 vCPUs (Intel Xeon).", "r²SCAN+rVV10 single point with band energies, 4 runs (8 atoms, 5×5×5 k-mesh): from 13 s (bands at 7 k-points) to 24 s (bands at 70 k-points) on 4 vCPUs, summing to 72 s.", "r²SCAN+rVV10+SOC single point with band energies (8 atoms, 75 k-points, bands at 9 k-points): 59 s on 4 vCPUs (Intel Xeon Platinum 8488C).", "r²SCAN+rVV10+SOC single point with density of states (8 atoms, 75 k-points, 600-point k-mesh for the density of states): 3.8 min on 4 vCPUs (Intel Xeon 6975P-C).", "The learned potential PET-MAD, first guess at the structure, which DFT may not use (8 atoms): 10 s on 4 vCPUs (AMD EPYC).", "r²SCAN+rVV10 single point, 7 runs (8 atoms): from 17 s (75 k-points, spin-polarised, light settings) to 43 s (200 k-points) on 4 vCPUs (Intel Xeon), summing to 3.1 min.", "r²SCAN+rVV10 relaxation (8 atoms, 5×5×5 k-mesh, 5 steps): 44 s on 4 vCPUs (Intel Xeon).", "r²SCAN+rVV10 relaxation (80 atoms, 2×2×2 k-mesh, 4 steps): 2.1 min on 16 vCPUs (Intel Xeon).", "r²SCAN+rVV10 single point with band energies, 5 runs (8 atoms): from 8 s (10 k-points, bands at 2 k-points) to 38 s (147 k-points, bands at 70 k-points) on 4 vCPUs (Intel Xeon), summing to 92 s.", "r²SCAN+rVV10 single point with band energies (80 atoms, 1 k-point, bands at 2 k-points): 43 s on 16 vCPUs (Intel Xeon).", "The learned potential PET-MAD, relaxations of the shaken end members, with the choice of their supercell (80 atoms): 49 s on 4 vCPUs (AMD EPYC).", "HSE06 single point with band energies, 4 runs (8 atoms, bands at 2 k-points): from 12 s (10 k-points) to 33 s (75 k-points) on 16 vCPUs, summing to 74 s.", "icet and the learned potential PET-MAD, search for a special quasirandom structure, and its relaxation to start DFT from (80 atoms): 43 s on 4 vCPUs (AMD EPYC).", "r²SCAN+rVV10+SOC single point with band energies, 2 runs (8 atoms, 10 k-points, bands at 2 k-points): 20 to 25 s each on 4 vCPUs (Intel Xeon).", "r²SCAN+rVV10+SOC single point with band energies (80 atoms, 1 k-point, bands at 1 k-point): 2.1 min on 16 vCPUs (Intel Xeon).", "HSE06 single point with unfolded bands (80 atoms, 1 k-point, bands at 2 k-points): 36 min on 32 vCPUs (Intel Xeon).", "Together these used 22 vCPU-hours.", "Of these, the runs added for a random alloy's supercell (methods run: r²SCAN+rVV10, a learned potential, HSE06, r²SCAN+rVV10+SOC) used 22 vCPU-hours.", "A calculation may also rest on runs that weren't added for it.", "Its runs, timed or not, include those on its pure end members."]}}